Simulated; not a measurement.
{"formula": "In2SnO5", "space_group": "Cmcm", "property": "point defect", "of": {"defect": "Zr on In's site"}, "method": {"name": "HSE06 supercell at one k-point, with the atoms held where r²SCAN left them after a search in PBEsol, and corrected for its size", "program": "VASP 6.6.1, with our DFT code for the band gap and the permittivities, and pydefect 0.10.1 for the correction"}, "notes": ["Charges from +1 to −1 were calculated, in a supercell of 80 atoms whose images lie 10.5 Å apart. There, at one mean-value k-point, away from Γ, VASP relaxed ten defect structures with PBEsol, and then, with r²SCAN, the best at each charge that the defect held. A relaxation stops, often at its first step in the second functional, once it is predicted to gain under 4 meV more in the first or 8 meV in the second, and that gain is counted. One that runs out of steps may have up to 50 meV left. The size correction (after Kumagai and Oba) uses a static permittivity of 8.4 to 12.8 by axis.", "Only the nearest neighbours are listed, so longer bonds may be left out.", "The remaining notes are on the crystal's structure and ground state.", "The gap of an oxide of Zn, Cd, In or tetravalent Sn in r²SCAN is often half the real one."], "caution": "Some of these results are doubtful; see the notes after them.", "structure": {"cell": {"a": 4.019, "b": 10.726, "c": 10.5}, "sites": [["Sn", "4c", 0, 0.182, 0.25], ["In", "8f", 0, 0.1379, 0.5668], ["O", "4c", 0, 0.7451, 0.25], ["O", "8f", 0, 0.0503, 0.1158], ["O", "8f", 0, 0.2995, 0.0866]], "relaxed_in": "r²SCAN", "starting_structure": "a guess, made by putting other elements into a known structure and scaling its cell"}, "values": {"host_band_gap_eV": 2.92, "stable_charges": [1, 0], "transition_levels": [{"charges": "+1/0", "above_valence_band_eV": 2.89, "below_conduction_band_eV": 0.03, "kind": "shallow donor"}]}, "ground_state": {"method": "r²SCAN", "program": "our DFT code", "energy_above_hull_meV_per_atom": 58, "magnetic_order": "none"}, "notes_on_the_results": {"notes": ["VASP then ran HSE06 on two of the defect's structures and on the perfect cell, with the atoms held. Those are the states that were stable in r²SCAN or might become so, with any other spin that lay lowest in PBEsol but that neither of the two could hold, and the hybrid hasn't tested any other charge. The valence-band top is the perfect cell's highest level, moved by r²SCAN's step from its k-point to the true top, and the gap of 2.9 eV is HSE06's by our DFT code. These values leave out spin–orbit coupling, which hardly changes the ground state's gap.", "As the Fermi level rises through the gap, the defect's charge goes from +1 to 0. (+1/0) is shallow: no deeper state of its electron was found, and a hydrogen-like model with a calculated band mass of 0.24 free-electron masses binds it by roughly 0.031 eV. No negative state was found to be stable in the gap.", "Counting from the valence-band top, the study from r²SCAN's energies, in the same gap, has (+1/0) shallow, about 0.031 eV from the conduction-band bottom by a hydrogen-like model.", "At a charge of +1, it has 6 O at 2.01 to 2.28 Å, where In had 6 O at 2.08 to 2.37 Å.", "In HSE06 some of the charge is in a band at a charge of 0, so that state is left out.", "Where Zr has a partly filled d or f shell, its levels are less sure, since its structures and spins come from semilocal functionals, and a hybrid too can misplace such a shell. At a charge of −1 the extra electrons spread widely from each of the search's usual starting structures that settled in PBEsol, whose conduction band lies too low. So four distorted starting structures were relaxed again at a k-point where that band lies 1.27 eV higher. None gave a settled structure with those electrons localised in the gap. A DX centre isn't ruled out.", "These further numbers aren't settled. A state at a charge of 0 isn't counted, since some of the charge is in a band. If it is counted, then by HSE06's own states, at +1 and 0, (+1/0) lies 0.62 eV inside the conduction band. The energy of so spread an electron depends on the cell. At its one k-point, the perfect crystal's lowest empty level lies 0.85 eV above the conduction-band bottom, and the electron gains up to 0.12 eV by exchange with itself.", "A shallow level's depth isn't the hybrid's own, since the model takes its mass and permittivity from the study in r²SCAN. HSE06 often makes so wide a gap too narrow, by a few tenths of an eV or, in the widest, by over 2 eV, so levels may lie further from one edge or both than is given, and one just inside the true gap may be missed."], "on_the_method": {"known_error": "Twenty donors' levels were 0.13 eV from measured ones on average, but the eight deeper than 0.1 eV were 0.3 off and the worst 1.2."}}, "run_times": {"this_property": ["Our DFT code, r²SCAN single point (16 atoms, 48 k-points): 8 s on 4 vCPUs (AMD EPYC).", "Our DFT code, HSE06 single point with band energies (16 atoms, 81 k-points, bands at 3 k-points): 2.0 min on 16 vCPUs (AMD EPYC).", "Our DFT code, r²SCAN single point with band energies (16 atoms, 96 k-points, bands at 4 k-points): 9 s on 4 vCPUs (AMD EPYC).", "Our DFT code, r²SCAN DFPT Γ-point phonons, permittivity and Born charges with their ground state (16 atoms, 80 k-points, further k-points of its own for the field's response): 72 s on 16 vCPUs (AMD EPYC).", "pydefect, finite-size charge corrections, 10 runs: 2 to 3 s each on 4 vCPUs (AMD EPYC), summing to 25 s.", "Its runs, timed or not, include those on the perfect crystal, and the semilocal search for the defect's structures."]}}